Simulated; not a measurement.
{"property": "binding energies and charge levels of a defect pair", "host": "silicon", "formula": "Si", "space_group": "Fd-3m", "defect": "an interstitial C next to an interstitial N", "symbol": "C_i–N_i", "method": "The defects' values and the gaps are calculated by DFT, and not measured. The main ones are the hybrid HSE06's, with r²SCAN's beside them where those were obtained. The program is the DFT code, a plane-wave PAW code, at 420 eV, with one mean-value k-point in each supercell. In every functional the cell is held at r²SCAN's lattice, and the host's sites and the distances between them are r²SCAN's. At each charge r²SCAN relaxed many starts in the small cell (sites, bonds made or broken, spins and random moves), and the best of those in the main cell. HSE06 then relaxed the best few at the charges that might be stable, with further starts where a carrier might settle on one atom. In the main cell the lowest states' energies add r²SCAN's change from that k-point to a 2×2×2 mesh. Charged cells have Kumagai and Oba's correction (Phys. Rev. B 89, 195205), by our own code, with the static permittivity. Band edges are the perfect crystal's in the same functional, a hybrid's from a coarse mesh plus r²SCAN's change to a fine one, and they aren't shifted to the measured gap. As a check of the size, r²SCAN's lowest structures were relaxed again in the large cell. There is no spin–orbit coupling, dispersion term or vibrational energy. Each run's spin is collinear and fixed. Open shells with no net spin were tried only on dangling bonds in a covalent crystal, or where some moments had turned over by themselves. Holes on separate anions were mostly tried only with parallel spins, so their net spin is undecided.", "known_error": "Against 60 measured levels of pairs, most of them in Si and none a deep one in an oxide, this method's HSE06 missed by 0.09 eV on average and by at most 0.42, so close levels or spins may be in the wrong order, and 14 of the 60 came out metastable or at or beyond a band's edge. Against 18 measured binding energies HSE06 missed by 0.21 eV on average and by at most 0.74, nearly always binding too strongly. Other functionals' values weren't checked against measurements. Levels in wide-gap oxides and nitrides are probably less sure, since they move with the share of exact exchange. The large cell moved about 95% of r²SCAN's levels and bindings by 0.09 eV or less, though it tends to move a layered host's further. Searching 61 defects again, with three times the random moves, found a lower state in HSE06 for 5 of them, by 0.2 to 0.5 eV, and at 7 of 183 stable charges.", "definitions": "The two parts are nearest neighbours of their kinds of site, and an interstitial lies beside its partner or on an atom beside it. A binding energy is the separate parts' energy less the pair's, so it's positive where they attract. At a fixed charge the parts share it in the cheapest way that their counted states allow, which may leave a hole (h⁺) or an electron (e⁻) to the crystal. At a given Fermi level each has its own stable charge, and electrons come and go at that level. A neutral defect is the lowest of its neutral state and its charged ones with their carriers given to the crystal, at the band's edge or self-trapped. Each charge has the lowest sites, shape and spin that were found for it, so a level may join states on unlike sites. Levels are thermodynamic. Stable charges, structures and unlabelled values are HSE06's. A level at or just beyond an edge is of a localised state, and may lie inside the real gap, above all where HSE06's is too narrow. Another functional's values are for the same charges, from its own valence band, and may lie outside its own gap. They're left out where no such state was obtained in it, or its lowest isn't counted. A state isn't counted if a carrier has over 30% of its weight spread on the far half of the atoms, so shallow, hydrogen-like levels are missing, and such a donor or acceptor shows as charged across the gap. Nor is one in which the host breaks down at an extreme charge, by joining its anions with more holes than the parts bring or by further atoms leaving their sites, though most that have a milder charge's shape do count, as do most pairs with v_O at +2. Such states weren't searched in full. A state's energy is its cell's less the perfect cell's, with its electrons exchanged at the valence band's top and no reservoir for its atoms. Its nearest atoms are in Å from its middle. An atom's moment is the spin in its share of the cell, which can be a neighbour's dangling bond's. A small v is a vacancy.", "notes_with_values_in_HSE06_unless_they_name_another_method": [], "band_gap_eV": {"HSE06": 1.14, "r2SCAN": 0.77}, "binding_energies": {"at_fixed_charge": [{"reaction": "C_i(0) + N_i(0) → C_i–N_i(0)", "binding_eV": {"HSE06": 3.4, "r2SCAN": 3.33, "r2SCAN_in_the_large_cell": 3.31}}, {"reaction": "C_i(0) + N_i(-1) → C_i–N_i(-1)", "binding_eV": {"HSE06": 3.4, "r2SCAN": 3.29, "r2SCAN_in_the_large_cell": 3.29}}], "by_fermi_level_in_HSE06": [{"fermi_level": "the valence band's top", "reaction": "C_i(+1) + N_i(+1) + 2 e⁻ → C_i–N_i(0)", "binding_eV": {"HSE06": 2.57}}, {"fermi_level": "mid-gap", "reaction": "C_i(0) + N_i(0) → C_i–N_i(0)", "binding_eV": {"HSE06": 3.4}}, {"fermi_level": "the conduction band's bottom", "reaction": "C_i(-1) + N_i(-1) → C_i–N_i(-1) + e⁻", "binding_eV": {"HSE06": 3.27}}], "between_neutral_defects_in_HSE06": {"binding_eV": {"HSE06": 3.4}, "with_their_carriers_in_the_crystal": []}}, "stable_charges_in_HSE06": [0, -1], "charge_transition_levels": [{"transition": "(0/-1)", "above_valence_band_eV": {"HSE06": 0.86, "r2SCAN": 0.61, "r2SCAN_in_the_large_cell": 0.59}, "below_conduction_band_in_HSE06_eV": 0.28}], "levels_at_or_just_beyond_an_edge_in_HSE06": [{"transition": "(+1/0)", "above_valence_band_eV": {"HSE06": -0.1, "r2SCAN": -0.19, "r2SCAN_in_the_large_cell": -0.18}, "below_conduction_band_in_HSE06_eV": 1.24}], "parts_alone": {"C_i": {"stable_charges_in_HSE06": [1, 0, -1], "charge_transition_levels": [{"transition": "(+1/0)", "above_valence_band_eV": {"HSE06": 0.33, "r2SCAN": 0.13, "r2SCAN_in_the_large_cell": 0.12}, "below_conduction_band_in_HSE06_eV": 0.82}, {"transition": "(0/-1)", "above_valence_band_eV": {"HSE06": 1.01, "r2SCAN": 0.7, "r2SCAN_in_the_large_cell": 0.69}, "below_conduction_band_in_HSE06_eV": 0.13}]}, "N_i": {"stable_charges_in_HSE06": [1, 0, -1], "charge_transition_levels": [{"transition": "(+1/0)", "above_valence_band_eV": {"HSE06": 0.5, "r2SCAN": 0.23, "r2SCAN_in_the_large_cell": 0.24}, "below_conduction_band_in_HSE06_eV": 0.65}, {"transition": "(0/-1)", "above_valence_band_eV": {"HSE06": 0.86, "r2SCAN": 0.58, "r2SCAN_in_the_large_cell": 0.57}, "below_conduction_band_in_HSE06_eV": 0.28}]}}, "states": [{"method": "HSE06, with r²SCAN's change to the finer mesh in its energy", "charge": 1, "stable_for_fermi_levels_eV": null, "net_spin_μB": 0, "structure": "One N lies between the sites, with 3 Si at 1.73 to 1.76 Å. One C lies between the sites, with 3 Si at 1.79 to 1.85 Å. Those two atoms are 2.57 Å apart. Of the host's other atoms, these have drawn apart: Si–Si from 2.36 to 3.31 Å and Si–Si from 2.36 to 3.16 Å.", "energy_eV": {"HSE06": -632.799}, "of_which_Kumagai_Oba_correction_eV": 0.132}, {"method": "HSE06, with r²SCAN's change to the finer mesh in its energy", "charge": 0, "stable_for_fermi_levels_eV": [0.0, 0.86], "net_spin_μB": 1, "structure": "One N lies between the sites, with 3 Si at 1.72 to 1.77 Å. One C lies between the sites, with 3 Si at 1.79 to 1.84 Å. Those two atoms are 2.56 Å apart. Of the host's other atoms, these have drawn apart: Si–Si from 2.36 to 3.14 Å and Si–Si from 2.36 to 3.28 Å. Its largest moments, in μB, are 0.56 on C.", "energy_eV": {"HSE06": -632.898}, "of_which_Kumagai_Oba_correction_eV": 0, "nearest_atoms": ["N 0.85 0.85 0.45", "C -0.85 -0.85 -0.45", "Si 2.01 2.01 0.95", "Si 0.36 0.36 -1.14", "Si -0.29 -0.29 1.18", "Si -2.07 -2.07 -0.93", "Si -0.68 -3.49 -2.16", "Si -3.49 -0.68 -2.16", "Si 3.50 0.69 2.16", "Si 0.69 3.50 2.16"]}, {"method": "HSE06, with r²SCAN's change to the finer mesh in its energy", "charge": -1, "stable_for_fermi_levels_eV": [0.86, 1.14], "net_spin_μB": 0, "structure": "One N lies between the sites, with 3 Si at 1.71 to 1.77 Å. One C lies between the sites, with 3 Si at 1.77 to 1.79 Å. Those two atoms are 2.56 Å apart. Of the host's other atoms, these have drawn apart: Si–Si from 2.36 to 3.21 Å and Si–Si from 2.36 to 3.14 Å.", "energy_eV": {"HSE06": -632.039}, "of_which_Kumagai_Oba_correction_eV": 0.066, "nearest_atoms": ["N 0.85 -0.84 -0.47", "C -0.85 0.84 0.47", "Si 2.01 -2.00 -0.96", "Si 0.33 -0.34 1.12", "Si -2.05 2.04 0.93", "Si -0.31 0.32 -1.14", "Si -3.49 0.70 2.15", "Si -0.70 3.49 2.15", "Si 3.50 -0.69 -2.18", "Si 0.69 -3.49 -2.17"]}], "search": {"charges_tried": [-3, -2, -1, 0, 1, 2, 3], "r2SCAN_relaxations_in_the_small_cell": 456, "r2SCAN_relaxations_in_the_main_cell": 14, "HSE06_relaxations": 5}, "host_crystal": {"lattice": "relaxed in r²SCAN", "primitive_cell_Å": ["0.0000 2.7221 -2.7221", "-2.7221 -2.7221 0.0000", "0.0000 2.7221 2.7221"], "atoms_Å": ["Si -2.0415 0.6805 -2.0416", "Si -0.6805 2.0416 2.0416"], "static_permittivity_in_r2SCAN_xx_yy_zz": [11.7, 11.7, 11.7], "supercells": {"small": {"atoms": 64, "nearest_image_Å": 10.9}, "main": {"atoms": 216, "nearest_image_Å": 16.3, "matrix": [[-3, -6, -3], [-3, 0, 3], [-3, 0, -3]], "k_point": [0.23, -0.23, -0.25]}, "large": {"atoms": 512, "nearest_image_Å": 21.8}}}, "run_times": ["search of many r²SCAN relaxations, four at a time, in the small cell, 12 runs (65 to 66 atoms): 446 to 1,694 s each on 16 vCPUs (AMD EPYC, Intel Xeon).", "r²SCAN relaxation, in the main cell, 15 runs: 70 to 465 s each on 8 vCPUs (AMD EPYC).", "HSE06 band edges, in the primitive cell (2 atoms): 7 s on 32 vCPUs (AMD EPYC).", "r²SCAN band edges, in the primitive cell, 2 runs (2 atoms): 6 to 14 s each on 32 vCPUs (AMD EPYC).", "HSE06 relaxation, in the main cell, 6 runs: 7 to 15 s each on one H100.", "r²SCAN single point, in the main cell on 2×2×2 k-points, 8 runs: 87 to 275 s each on 16 vCPUs (AMD EPYC).", "r²SCAN single point, in the main cell, 4 runs: 64 to 209 s each on 8 vCPUs (AMD EPYC, Intel Xeon).", "r²SCAN relaxation, in the large cell: 113 s on 32 vCPUs (AMD EPYC).", "r²SCAN relaxation, in the large cell, 3 runs: 8 to 14 s each on one H100."]}